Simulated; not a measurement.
{"formula": "HfCoNiGa", "space_group": "F-43m", "property": "band gap", "method": {"name": "HSE06, without phonons or spin–orbit coupling", "program": "dft", "known_error": "In our tests HSE06 and r²SCAN disagreed on which magnets are half-metals, as on Co₂MnSi and Co₂FeSi, and we have no test of one spin's gap against measurement."}, "notes": ["HSE06 exaggerates a metal's splitting of the spins, and can make a half-metal of one that really has no such gap, or no moments.", "The remaining notes are on the crystal's structure and ground state.", "r²SCAN puts the magnetic metals Cr, Fe and Co too low in energy beside many of their compounds, so one that has been made can seem unstable, most of all where that element is among its competing phases.", "r²SCAN can give a metal moments that are too large, or that the real one lacks, and can choose the wrong order."], "structure": {"cell": {"a": 6.043}, "sites": [["Hf", "4a", 0, 0, 0], ["Co", "4c", 0.25, 0.25, 0.25], ["Ni", "4d", 0.75, 0.75, 0.75], ["Ga", "4b", 0.5, 0.5, 0.5]], "relaxed_in": "r²SCAN", "starting_structure": "a calculated one from the Open Quantum Materials Database"}, "values": {"band_gap_eV": 0.0, "gap_of_one_spin_eV": 1.17}, "ground_state": {"method": "r²SCAN", "program": "dft", "energy_above_hull_meV_per_atom": 23, "band_gap_eV": 0.0, "band_gap_with_spin_orbit_eV": 0.0, "magnetic_order": "ferromagnetic"}, "notes_on_the_results": {"notes": ["It is a half-metal in HSE06: the minority spin has a gap of 1.17 eV, with the Fermi level about 0.6 eV above the gap's lower edge.", "In r²SCAN it isn't a half-metal."]}, "run_times": {"this_property": ["HSE06 single point with band energies (4 atoms, 7×7×7 k-mesh, bands at 5 k-points, spin-polarised): 33 s on 16 vCPUs (AMD EPYC).", "HSE06 single point (4 atoms, 7×7×7 k-mesh, spin-polarised): 24 s on 16 vCPUs (AMD EPYC).", "Together these used 15 vCPU-minutes."]}}